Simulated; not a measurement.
{"formula": "KBiGeTe3", "space_group": "P3m1", "property": "band gap", "method": {"name": "HSE06, without phonons or spin–orbit coupling, but for the values that name the coupling", "program": "dft", "known_error": "In our tests on 56 compounds of Tl, Pb or Bi, HSE06 without spin–orbit coupling missed the measured gap by 0.5 eV on average, and was usually too wide."}, "notes": ["HSE06's band edges were sought on its k-mesh, at points where the ground state's bands lie at or near their edges, and where its own levels pointed to a narrower gap. So a place that symmetry doesn't fix is usually taken from those bands, and is only rough.", "The change that spin–orbit coupling makes to the gap is from HSE06 made self-consistent with it.", "The gap with the coupling is the one to compare with measurement.", "In our tests on 16 gaps under 4 eV, HSE06 with the coupling was 0.2 eV narrower than measured on average, and it can be 1 eV narrower in an ionic crystal.", "Coordinates of k are in the reciprocal axes of the conventional cell.", "The remaining notes are on the crystal's structure and ground state.", "The ground state's two gaps alone don't show whether spin–orbit coupling has inverted the bands."], "structure": {"cell": {"a": 4.393, "c": 11.84}, "sites": [["K", "1a", 0, 0, 0], ["Bi", "1b", "1/3", "2/3", 0.3575], ["Ge", "1c", "2/3", "1/3", 0.6764], ["Te", "1a", 0, 0, 0.5131], ["Te", "1b", "1/3", "2/3", 0.7967], ["Te", "1c", "2/3", "1/3", 0.2017]], "relaxed_in": "r²SCAN+rVV10", "starting_structure": "a calculated one, made by putting other elements into a structure from the Materials Project or the Crystallography Open Database and relaxing it with the learned potential PET-OMat"}, "values": {"band_gap_eV": 1.41, "gap_type": "indirect", "valence_top_at": "near k = (0.1, 0.1, 0.5)", "conduction_bottom_at": "Γ", "least_direct_gap_eV": 1.65, "least_direct_gap_at": "near k = (0.11, 0, 0.4)", "band_gap_with_spin_orbit_eV": 0.52, "least_direct_gap_with_spin_orbit_eV": 0.85}, "ground_state": {"method": "r²SCAN+rVV10", "program": "dft", "energy_above_hull_meV_per_atom": 35, "band_gap_eV": 1.22, "band_gap_with_spin_orbit_eV": 0.4, "magnetic_order": "none"}, "run_times": {"this_property": ["HSE06 single point with band energies (6 atoms, 72 k-points, bands at 2 k-points): 23 s on 16 vCPUs (AMD EPYC).", "HSE06+SOC single point with band energies (6 atoms, 72 k-points, bands at 3 k-points): 7.3 min on 16 vCPUs (Intel Xeon).", "Together these used 2.1 vCPU-hours."]}}